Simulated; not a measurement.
{"formula": "ScOF", "space_group": "P2_1/c", "property": "lattice thermal conductivity", "of": {"temperature_K": 300}, "method": {"name": "the phonons' Boltzmann equation with three-phonon, four-phonon and isotope scattering, and wave-like tunnelling between branches, on forces from r²SCAN", "program": "The DFT code, phono3py 4.13 and FourPhonon 1.3, with our own scripts for the force constants", "known_error": "In our test of r²SCAN near 300 K on 44 crystals that are bonded in three dimensions, it lay typically 13% above single crystals' measured values and 50% above polycrystals', and one in ten was off by a factor of 2."}, "notes": ["The crystal is taken as perfectly ordered, and any mixing of its elements on one kind of site, as in a solid solution, would usually lower the conductivity, and greatly if their masses differ widely.", "The conductivity is a mean over directions, for the perfect lattice as it is at 0 K, whether or not that survives to this temperature.", "The force constants were fitted to the forces in 118 randomly displaced supercells, with Born charges found by perturbation theory with r²SCAN.", "The strongest bonds set the cubic forces' share, which says little of a loosely held atom.", "The carriers' medians are weighted by the heat that each mode carries, and that of the free path needn't be the product of the other two. These medians follow whichever modes still carry the heat, so more scattering can raise them.", "Branches are counted from the lowest at each wavevector.", "The phonons' mesh has 729 wavevectors, and a listed mode's share of the heat is that of all its equivalent wavevectors together. The modes nearest Γ also stand for the longer waves that the mesh misses, so their shares, and those of the lowest frequencies, depend on the mesh.", "Tunnelling between branches is in the conductivity, and is left out of the shares of the heat and of the medians.", "The grains' walls are taken to scatter every phonon. The values by axis within one grain have the bulk crystal's tunnelling.", "Wavevectors q are in the reciprocal axes of the conventional cell.", "The remaining notes are on the crystal's structure and ground state.", "The gap in r²SCAN is typically 20 to 30% too narrow, by our tests."], "structure": {"cell": {"a": 5.267, "b": 4.924, "c": 5.694, "beta": 91.53}, "sites": [["Sc", "4e", 0.2168, 0.0095, 0.3249], ["O", "4e", 0.0784, 0.2278, 0.5948], ["F", "4e", 0.4266, 0.7225, 0.1176]], "relaxed_in": "r²SCAN", "starting_structure": "a calculated one from the Materials Project"}, "values": {"conductivity_W_per_m_K": 6.2, "conductivity_by_axis_W_per_m_K": {"a": 6.3, "b": 5.7, "c": 6.7}, "principal_conductivities_W_per_m_K": [5.7, 5.8, 7.2], "isotopically_pure_conductivity_W_per_m_K": 6.2, "conductivity_in_100_nm_grains_W_per_m_K": 5.2, "conductivity_by_axis_within_one_100_nm_grain_W_per_m_K": {"a": 5.2, "b": 4.7, "c": 5.8}, "frequency_below_which_heat_is_carried_in_100_nm_grains_cm-1": {"50%": 122, "90%": 344}, "percent_of_heat_by_the_lowest_three_branches_in_100_nm_grains": 54, "lattice_thermal_diffusivity_mm2_per_s": 2.3, "isochoric_heat_capacity_MJ_per_m3_K": 2.67, "heat_carriers": {"median_free_path_nm": 8.9, "median_speed_km_per_s": 3.2, "median_lifetime_ps": 3.0, "percent_of_heat_capacity_that_carries_half_the_heat": 3.0}, "frequency_below_which_heat_is_carried_cm-1": {"50%": 103, "90%": 317}, "percent_of_heat_by_frequency_cm-1": {"0 to 50": 18, "50 to 100": 30, "100 to 150": 17, "150 to 200": 11, "200 to 250": 7, "250 to 300": 5, "300 to 350": 3, "350 to 400": 2, "400 to 450": 1, "over 450": 5}, "percent_of_heat_by_branch": {"1": 20, "2": 24, "3": 17, "4": 3, "5": 3, "6": 3, "7 to 36": 30}, "modes_that_carry_the_most_heat": [{"branch": 3, "at": "q = (0, 1/9, 0)", "equivalent_wavevectors": 2, "frequency_cm-1": 54, "speed_km_per_s": 6.9, "lifetime_ps": 16, "percent_of_heat": 2.2}, {"branch": 1, "at": "q = (1/9, 0, 0)", "equivalent_wavevectors": 2, "frequency_cm-1": 23, "speed_km_per_s": 4.3, "lifetime_ps": 38, "percent_of_heat": 1.8}, {"branch": 3, "at": "q = (1/9, 1/9, 0)", "equivalent_wavevectors": 4, "frequency_cm-1": 74, "speed_km_per_s": 6.5, "lifetime_ps": 7.2, "percent_of_heat": 1.3}, {"branch": 2, "at": "q = (0, 1/9, 1/9)", "equivalent_wavevectors": 4, "frequency_cm-1": 38, "speed_km_per_s": 4.1, "lifetime_ps": 17, "percent_of_heat": 1.3}, {"branch": 3, "at": "q = (1/9, 0, 0)", "equivalent_wavevectors": 2, "frequency_cm-1": 49, "speed_km_per_s": 6.6, "lifetime_ps": 11, "percent_of_heat": 1.2}, {"branch": 3, "at": "q = (0, 1/9, 1/9)", "equivalent_wavevectors": 4, "frequency_cm-1": 73, "speed_km_per_s": 6.8, "lifetime_ps": 6.1, "percent_of_heat": 1.2}, {"branch": 3, "at": "q = (0, 0, 1/9)", "equivalent_wavevectors": 2, "frequency_cm-1": 40, "speed_km_per_s": 6.6, "lifetime_ps": 12, "percent_of_heat": 1.2}, {"branch": 1, "at": "q = (1/9, 0, −1/9)", "equivalent_wavevectors": 2, "frequency_cm-1": 39, "speed_km_per_s": 4.4, "lifetime_ps": 28, "percent_of_heat": 1.1}], "heat_capacity_weighted_anharmonic_linewidth_percent_of_frequency": 1.9, "cubic_forces_at_classical_thermal_displacements_percent_of_harmonic": 16, "four_phonon_percent_of_heat_carrying_phonons_scattering": 6, "tunnelling_percent_of_conductivity": 9}, "ground_state": {"method": "r²SCAN", "program": "dft", "energy_above_hull_meV_per_atom": 70, "magnetic_order": "none"}, "notes_on_the_results": {"notes": ["The direction of the lowest principal value lies along b.", "The conductivity would be 6% higher without four-phonon scattering, and 2% lower in the relaxation-time approximation.", "Our own correction for the longest sound waves, which phono3py's mesh samples poorly, gives 9% of the conductivity.", "Tunnelling isn't calculated again for the mean values without four-phonon scattering, with one isotope of each element and in grains, but is held at 0.53 W/(m K).", "By the fitted force constants, the lowest optical mode at Γ is 115 cm⁻¹, with 36% of its kinetic energy on O, 33% on F and 31% on Sc; and the lowest mode of the waves that double the cell, at q = (1/2, 1/2, 0), is 84 cm⁻¹, with 59% of its kinetic energy on Sc, 23% on F and 18% on O.", "A separate calculation of its harmonic spectrum, by frozen waves, found no imaginary mode at its own wavevectors.", "The remaining notes are on the crystal's structure and ground state.", "The crystal lies 70 meV per atom above another structure of this formula, one from the Materials Project in space group P2_1/c too but with its atoms arranged differently."]}, "run_times": {"this_property": ["Drawing of randomly displaced supercells: 1 s on 4 vCPUs (AMD EPYC).", "r²SCAN single point, 58 runs: from 9 s (60 atoms, 6 k-points) to 20 s (60 atoms, 12 k-points) on 16 vCPUs (AMD EPYC), summing to 12 min.", "r²SCAN single point, 64 runs: from 13 s (48 atoms, 4 k-points) to 32 s (48 atoms, 2×2×2 k-mesh) on 4 vCPUs (AMD EPYC), summing to 22 min.", "r²SCAN DFPT permittivity and Born charges with their ground state (12 atoms, 72 k-points, further k-points of its own for the field's response): 8 s on 16 vCPUs (AMD EPYC).", "phono3py and FourPhonon, phonon Boltzmann transport with three-phonon scattering and randomly sampled four-phonon processes, after a fit of force constants to given forces (12 atoms, 729 three-phonon q-points): 5.0 min on 16 vCPUs (Intel Xeon).", "Together these used 6.0 vCPU-hours."]}}